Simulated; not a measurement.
{"material": "amorphous SiO₂/largely crystalline HfO₂ with an oxide layer of 75% Tc and 25% Be", "family": "dipole layers between amorphous silica and largely crystalline hafnia", "design": {"dopant": "Be", "codopant": "Tc", "share": 75}, "added_cations_1e14_per_cm2": {"Be": 1.81, "Tc": 5.44}, "method": "Learned potentials made this structure. NEP89 quenched the two films, and PET-MAD relaxed them, and then, with every mass set to 25 u, melted the middle of the stack at 5000 K, held it at 3200 K for 4.5 ps, cooled it to 1400 K in 9 ps and then to 100 K, and relaxed it. r²SCAN at 500 eV (PAW, Γ point, dipole correction) then relaxed it for up to 12 steps, towards 0.12 eV/Å. Atoms tagged 0 stayed where the potentials put them, and those tagged 2 moved as one body. The undoped stacks' and crystalline oxides' values were calculated beforehand in the DFT code, with the same PAW files. A threshold shift is the vacuum step of a blank, which is the same stack with a layer of HfO₂, less this stack's. In trials with Tc alone, no chain of bonds joined the silica to the hafnia in 8 of 11 cells. The shift of such a cell is that of two separate faces with the oxide between them, and not of a bonded gate stack.", "check_against_measurements": "This method missed its check: for six elements, differences between mean shifts were 0.32 V off, where 0.25 was allowed and predicting no change gives 0.44. That supports a large change's direction, and not its size. The other quantities are unchecked. No measured shift was compared for Be. No measured shift was compared for Tc.", "limits": "There is no silicon channel, gate metal or fixed charge, and the layer was put at the interface by hand. The potentials have no explicit long-range electrostatics. PET-MAD's energies favour large dipoles more than r²SCAN's do, so it probably exaggerates differences between layers. The slab's free faces can set its gap. The melt's height is fixed by an assumed volume for each oxide, which the added thickness mostly repeats.", "note": "This is one small glass. Its step scatters from glass to glass by 0.6 to 1.2 V, depending on the layer, so only the mean of many is a prediction. A state's shares are as the DFT code divides it among the atoms, and another division would give other shares.", "zero_of_the_shifts": "The blank only adds HfO₂ to HfO₂, which should shift nothing, yet its vacuum step lies 0.26 ± 0.05 V from that of the stack with no layer, for an unknown cause. So the zero of these shifts is unsure by about that much, and those from the blank were mostly more negative than the measured ones.", "r2SCAN": {"vacuum_step_hafnia_less_silica_eV": -2.16, "slab_gap_eV": 1.267, "highest_filled_state_shares": {"Si": 0.03, "O": 0.94, "Hf": 0.0, "Be": 0.02, "Tc": 0.01}, "lowest_empty_state_shares": {"Si": 0.0, "O": 0.48, "Hf": 0.02, "Be": 0.0, "Tc": 0.5}, "threshold_shift_V": 0.681, "largest_force_left_eV_per_angstrom": 0.111, "dopants": {"Be": {"effective_coordination_number": 2.92, "oxygen_bond_angstrom": 1.526, "share_of_its_oxygens_on_Si": 0.33, "share_of_its_oxygens_on_Hf": 0.5}, "Tc": {"effective_coordination_number": 3.92, "oxygen_bond_angstrom": 1.718, "share_of_its_oxygens_on_Si": 0.0, "share_of_its_oxygens_on_Hf": 0.5}}, "Si_O_Si_bridges": 45, "oxygens_on_one_Si": 6, "O_O_bonds": 0}, "structure_from_the_learned_potentials": {"cell_angstrom": [10.5, 10.5, 31.0], "elements": "Si O Si O O O O O O Si O O Si O O O Si O O O Si O O O Si O O O O O Si O Si Si Si Si Si Si O O O O O Si Si O O O Si O O Si O Si Si O O Si O Si O O O O Si O O O O O Si O O Hf O O O O O O O O Hf Hf O Hf O O Hf O O O O O O O O O Hf Hf Hf Hf Hf Hf Hf O Hf O O O O O Hf Hf Hf Hf O O O Hf O O O Hf O O O Hf O O O O O Hf Hf O O O O Hf O Hf O O O O Be Tc O Tc O Be O O O O O O Tc O O O O Tc O O O O O Tc O O Tc O O", "tags": "0010100110000100011111110000010100001110001101101101011001100100011011102112212211121121212121122212121112211112112122112222112222121221121212211111111111111111111111111111111", "positions_angstrom": [[4.132, 8.754, 5.818], [2.688, 8.373, 5.116], [1.695, 0.837, 11.781], [7.721, 10.191, 6.179], [5.855, 9.46, 16.584], [3.812, 10.216, 6.426], [1.936, 1.716, 5.936], [4.216, 3.295, 10.042], [8.156, 0.02, 17.183], [5.612, 3.394, 6.53], [0.353, 2.418, 8.026], [10.269, 0.332, 6.532], [8.254, 7.881, 8.353], [9.613, 2.694, 10.191], [8.756, 3.938, 7.788], [3.432, 5.638, 8.236], [9.342, 2.672, 8.62], [2.041, 1.694, 10.443], [0.814, 7.082, 11.616], [0.392, 1.679, 12.325], [1.987, 8.218, 11.434], [5.648, 5.637, 9.735], [8.943, 3.647, 12.378], [1.325, 5.906, 9.454], [0.407, 1.832, 6.488], [3.043, 1.366, 8.206], [9.001, 9.326, 8.336], [4.945, 4.82, 6.106], [0.233, 7.231, 5.438], [1.387, 9.744, 11.48], [9.237, 6.753, 5.876], [2.825, 7.946, 10.022], [8.638, 3.799, 6.162], [2.546, 6.866, 8.861], [3.883, 5.871, 6.681], [1.753, 7.31, 5.963], [0.47, 5.679, 10.796], [4.579, 0.793, 12.221], [4.496, 0.843, 10.565], [9.83, 2.774, 5.661], [2.514, 5.866, 5.786], [5.71, 3.415, 8.134], [0.868, 4.271, 11.562], [6.57, 0.409, 16.93], [7.04, 8.724, 5.96], [7.08, 3.669, 10.391], [6.306, 1.386, 15.713], [8.46, 1.379, 8.142], [5.645, 4.005, 9.635], [9.188, 7.927, 19.648], [4.424, 7.41, 6.706], [8.159, 4.57, 11.282], [5.634, 8.903, 5.156], [6.506, 6.67, 10.672], [10.29, 3.031, 11.648], [9.16, 6.843, 7.499], [8.917, 5.226, 5.448], [3.492, 1.837, 9.732], [7.663, 7.437, 9.794], [3.354, 1.25, 6.637], [6.888, 8.104, 7.482], [8.731, 2.979, 17.333], [7.098, 3.296, 5.865], [4.581, 2.198, 6.126], [8.854, 0.055, 7.292], [3.002, 0.934, 12.734], [5.079, 9.823, 12.613], [1.863, 7.658, 7.583], [7.262, 5.803, 11.837], [5.486, 7.645, 11.406], [4.714, 8.281, 12.675], [8.114, 7.74, 5.213], [9.149, 1.47, 25.83], [1.56, 1.475, 20.549], [2.638, 4.891, 22.221], [6.34, 1.467, 25.88], [9.15, 4.972, 25.827], [8.045, 8.439, 22.013], [1.41, 3.218, 24.068], [3.905, 8.468, 25.831], [7.811, 7.562, 15.395], [5.001, 6.192, 17.515], [6.998, 8.518, 20.219], [10.444, 10.216, 25.456], [2.911, 8.679, 22.145], [9.25, 3.212, 21.747], [3.9, 1.474, 25.826], [8.085, 5.0, 22.254], [7.777, 1.469, 24.357], [2.722, 1.494, 22.252], [3.941, 6.717, 23.871], [9.58, 9.29, 14.084], [9.155, 8.47, 25.83], [5.836, 5.489, 15.195], [3.286, 0.117, 17.459], [3.897, 4.972, 25.831], [6.339, 4.968, 25.881], [3.934, 3.225, 23.871], [5.767, 7.576, 15.945], [5.194, 6.718, 25.456], [9.385, 10.262, 21.766], [2.528, 4.97, 24.355], [6.704, 1.315, 20.295], [9.633, 6.698, 21.739], [1.565, 8.586, 20.71], [6.66, 3.219, 24.067], [10.446, 6.719, 25.452], [3.023, 5.45, 14.965], [5.473, 4.512, 22.093], [0.014, 1.542, 21.894], [4.908, 4.244, 19.685], [9.186, 3.217, 23.873], [3.892, 3.42, 21.705], [6.701, 4.904, 20.704], [7.776, 4.969, 24.356], [4.078, 10.386, 21.806], [9.189, 10.217, 23.872], [1.09, 4.969, 25.878], [4.468, 3.066, 14.777], [9.478, 9.71, 18.349], [1.089, 1.468, 25.884], [6.346, 8.47, 25.882], [6.663, 10.218, 24.064], [5.189, 3.219, 25.454], [10.394, 6.782, 14.601], [7.979, 1.346, 22.172], [6.665, 6.72, 24.07], [5.197, 10.217, 25.455], [1.413, 10.219, 24.068], [3.939, 10.215, 23.874], [8.88, 5.601, 20.078], [9.189, 6.72, 23.87], [0.893, 3.547, 17.089], [2.532, 8.47, 24.357], [2.526, 1.469, 24.357], [6.141, 0.996, 18.42], [10.177, 8.612, 16.752], [1.416, 6.72, 24.062], [7.222, 5.198, 18.331], [10.44, 3.217, 25.457], [5.862, 9.895, 21.056], [7.781, 8.469, 24.358], [1.096, 8.467, 25.88], [5.064, 1.728, 21.311], [2.592, 3.026, 20.121], [1.983, 8.408, 18.616], [5.61, 1.929, 14.495], [4.449, 4.758, 14.397], [10.37, 2.803, 19.671], [10.263, 2.62, 17.891], [1.033, 6.654, 20.806], [1.416, 5.308, 21.473], [0.074, 8.596, 22.082], [2.58, 5.593, 18.676], [0.151, 0.904, 17.707], [3.636, 8.065, 16.417], [9.644, 6.026, 17.342], [9.378, 5.404, 10.498], [9.493, 8.048, 15.196], [3.808, 3.671, 17.179], [6.269, 6.795, 20.442], [5.564, 1.771, 12.982], [7.441, 7.836, 18.052], [8.469, 6.377, 18.47], [0.048, 4.746, 21.91], [0.26, 10.182, 20.054], [4.513, 4.966, 12.726], [2.811, 10.383, 20.234], [5.205, 7.76, 14.116], [3.472, 9.002, 17.869], [3.109, 8.035, 12.581], [8.221, 10.363, 19.963], [4.059, 4.917, 18.259], [4.774, 8.691, 18.951], [7.692, 3.092, 20.327]]}, "structure_after_r2SCAN": {"cell_angstrom": [10.5, 10.5, 31.0], "elements": "Si O Si O O O O O O Si O O Si O O O Si O O O Si O O O Si O O O O O Si O Si Si Si Si Si Si O O O O O Si Si O O O Si O O Si O Si Si O O Si O Si O O O O Si O O O O O Si O O Hf O O O O O O O O Hf Hf O Hf O O Hf O O O O O O O O O Hf Hf Hf Hf Hf Hf Hf O Hf O O O O O Hf Hf Hf Hf O O O Hf O O O Hf O O O Hf O O O O O Hf Hf O O O O Hf O Hf O O O O Be Tc O Tc O Be O O O O O O Tc O O O O Tc O O O O O Tc O O Tc O O", "tags": "0010100110000100011111110000010100001110001101101101011001100100011011102112212211121121212121122212121112211112112122112222112222121221121212211111111111111111111111111111111", "positions_angstrom": [[4.132, 8.754, 5.818], [2.688, 8.373, 5.116], [1.635, 0.838, 11.756], [7.721, 10.191, 6.179], [5.406, 9.383, 16.565], [3.812, 10.216, 6.426], [1.936, 1.716, 5.936], [4.224, 3.26, 10.053], [7.791, -0.286, 17.177], [5.612, 3.394, 6.53], [0.353, 2.418, 8.026], [10.269, 0.332, 6.532], [8.254, 7.881, 8.353], [9.6, 2.694, 10.195], [8.756, 3.938, 7.788], [3.432, 5.638, 8.236], [9.342, 2.672, 8.62], [2.021, 1.713, 10.447], [0.746, 7.105, 11.577], [0.363, 1.701, 12.335], [1.908, 8.244, 11.378], [5.637, 5.629, 9.739], [8.914, 3.666, 12.378], [1.328, 5.896, 9.452], [0.407, 1.832, 6.488], [3.043, 1.366, 8.206], [9.001, 9.326, 8.336], [4.945, 4.82, 6.106], [0.233, 7.231, 5.438], [1.298, 9.762, 11.42], [9.237, 6.753, 5.876], [2.793, 7.968, 10.006], [8.638, 3.799, 6.162], [2.546, 6.866, 8.861], [3.883, 5.871, 6.681], [1.753, 7.31, 5.963], [0.443, 5.685, 10.772], [4.504, 0.743, 12.226], [4.429, 0.785, 10.578], [9.83, 2.774, 5.661], [2.514, 5.866, 5.786], [5.71, 3.415, 8.134], [0.837, 4.29, 11.566], [6.251, 0.248, 16.889], [7.04, 8.724, 5.96], [7.061, 3.668, 10.409], [6.19, 1.228, 15.661], [8.46, 1.379, 8.142], [5.636, 3.996, 9.633], [8.565, 7.806, 19.244], [4.424, 7.41, 6.706], [8.142, 4.587, 11.267], [5.634, 8.903, 5.156], [6.491, 6.678, 10.66], [10.261, 3.049, 11.647], [9.16, 6.843, 7.499], [8.917, 5.226, 5.448], [3.472, 1.822, 9.731], [7.646, 7.449, 9.795], [3.354, 1.25, 6.637], [6.888, 8.104, 7.482], [8.314, 2.7, 17.297], [7.098, 3.296, 5.865], [4.581, 2.198, 6.126], [8.854, 0.055, 7.292], [2.928, 0.869, 12.736], [5.037, 9.79, 12.67], [1.863, 7.658, 7.583], [7.265, 5.831, 11.828], [5.437, 7.629, 11.392], [4.623, 8.256, 12.633], [8.114, 7.74, 5.213], [8.683, 1.222, 25.743], [1.129, 1.208, 20.466], [2.152, 4.636, 22.124], [5.874, 1.22, 25.794], [8.684, 4.725, 25.741], [7.616, 8.177, 21.821], [0.944, 2.971, 23.982], [3.439, 8.221, 25.744], [7.462, 7.862, 15.254], [4.443, 5.878, 17.396], [6.544, 8.346, 19.983], [9.978, 9.969, 25.37], [2.477, 8.431, 22.076], [8.81, 2.961, 21.681], [3.434, 1.227, 25.739], [7.62, 4.79, 22.144], [7.311, 1.222, 24.271], [2.262, 1.241, 22.161], [3.475, 6.47, 23.785], [9.442, 9.372, 13.996], [8.69, 8.223, 25.744], [5.982, 5.528, 15.282], [2.861, -0.048, 17.442], [3.431, 4.725, 25.745], [5.873, 4.72, 25.795], [3.469, 2.978, 23.785], [5.419, 7.497, 15.932], [4.728, 6.472, 25.37], [8.929, 10.003, 21.682], [2.063, 4.723, 24.269], [6.287, 1.092, 20.262], [9.152, 6.449, 21.688], [1.147, 8.308, 20.656], [6.194, 2.972, 23.981], [9.981, 6.472, 25.366], [3.174, 5.467, 14.825], [4.976, 4.318, 22.012], [-0.438, 1.292, 21.792], [4.428, 3.989, 19.58], [8.72, 2.97, 23.787], [3.422, 3.187, 21.607], [6.214, 4.651, 20.633], [7.311, 4.722, 24.27], [3.658, 10.154, 21.726], [8.723, 9.97, 23.786], [0.624, 4.722, 25.792], [4.631, 3.129, 14.937], [9.208, 9.524, 18.252], [0.624, 1.221, 25.798], [5.88, 8.223, 25.796], [6.197, 9.971, 23.978], [4.723, 2.972, 25.368], [9.876, 6.739, 14.406], [7.531, 1.112, 22.106], [6.199, 6.473, 23.984], [4.731, 9.97, 25.369], [0.947, 9.972, 23.982], [3.474, 9.968, 23.787], [8.498, 5.463, 19.889], [8.724, 6.473, 23.784], [0.392, 3.52, 17.072], [2.066, 8.223, 24.27], [2.06, 1.222, 24.271], [5.796, 0.831, 18.365], [9.926, 8.485, 16.643], [0.95, 6.474, 23.976], [6.717, 4.749, 18.24], [9.974, 2.97, 25.37], [5.445, 9.67, 20.978], [7.316, 8.222, 24.272], [0.63, 8.22, 25.793], [4.622, 1.496, 21.264], [2.139, 2.761, 20.015], [1.594, 8.2, 18.544], [5.553, 1.881, 14.472], [4.642, 4.769, 14.39], [9.919, 2.666, 19.639], [9.865, 2.48, 17.866], [0.55, 6.41, 20.716], [0.931, 5.062, 21.377], [-0.381, 8.334, 21.992], [2.08, 5.375, 18.691], [-0.121, 0.798, 17.688], [3.267, 7.94, 16.363], [8.962, 5.806, 17.1], [9.358, 5.399, 10.465], [9.171, 8.104, 15.047], [3.14, 3.426, 17.106], [5.99, 6.55, 20.235], [5.45, 1.763, 12.98], [6.716, 7.381, 17.772], [7.831, 6.049, 18.302], [-0.43, 4.52, 21.847], [-0.141, 9.906, 20.008], [4.836, 4.805, 12.726], [2.411, 10.129, 20.154], [4.996, 7.606, 14.06], [3.078, 8.84, 17.823], [3.017, 8.073, 12.536], [7.825, 10.176, 19.897], [3.503, 4.648, 18.178], [4.388, 8.476, 18.898], [7.256, 2.886, 20.279]]}, "run_times": ["melt and quench of 2 cells with the learned potential PET-MAD, 64 runs (175 atoms): 2,237 to 7,540 s each on 4 vCPUs (AMD EPYC, Intel Xeon).", "r²SCAN relaxation, 126 runs (175 atoms): 213 to 1,659 s each on 16 vCPUs (AMD EPYC, Intel Xeon).", "HSE06 single point, 3 runs (175 atoms): 982 to 1,616 s each on 16 vCPUs (AMD EPYC, Intel Xeon)."]}